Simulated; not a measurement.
{"material": "amorphous Ge₂₈Te₄₅S₁₇Se₁₀", "nominal_atomic_percent": {"Ge": 28.0, "S": 17.0, "Se": 10.0, "Te": 45.0}, "how_its_cells_were_made": "A learned potential (a NEP) cooled 6 melts of about 100 atoms (starting temperature 1200 K) at 0.7 K/ps, under 0.3 GPa, and another, PET-MAD, annealed them. VASP, in r²SCAN+rVV10 without spin, then relaxed each glass's atoms and volume at 0 K. The melts were cooled under a load, which was chosen to bring six trial glasses near their measured densities. So fast a quench leaves more disorder than a real glass has, and the composition may really crystallise or unmix.", "cell": "Number 3 of 6. One cell's values scatter about the glass's.", "atoms_in_the_cell": {"Ge": 28, "S": 17, "Se": 10, "Te": 45}, "structure": {"method": "A learned potential's quench, last relaxed in r²SCAN+rVV10 by our DFT code.", "cubic_cell_side_angstrom": 14.908, "positions_angstrom": {"Ge": [[3.82, 9.05, 8.77], [2.29, 1.89, 12.58], [5.53, 9.7, 14.86], [7.19, 6.07, 1.38], [12.07, 6.94, 9.93], [0.72, 1.37, 0.76], [2.86, 7.12, 3.49], [8.22, 2.16, 12.48], [8.9, 8.98, 0.78], [9.68, 5.12, 8.24], [2.39, 9.57, 11.91], [3.15, 2.11, 9.2], [1.57, 14.8, 4.66], [0.09, 7.69, 2.12], [4.27, 6.64, 6.06], [11.71, 1.04, 11.2], [9.98, 10.06, 4.28], [12.3, 0.48, 4.5], [0.46, 2.84, 6.96], [12.11, 0.09, 0.86], [7.08, 4.06, 4.02], [12.98, 9.49, 8.52], [11.27, 2.26, 7.32], [10.5, 4.56, 11.81], [3.16, 12.96, 13.64], [0.67, 13.75, 0.47], [0.01, 1.24, 9.98], [11.76, 7.6, 2.08]], "S": [[4.57, 8.24, 4.57], [2.62, 3.35, 7.4], [8.91, 5.13, 10.35], [0.93, 8.12, 4.15], [2.9, 5.28, 4.93], [13.04, 0.1, 9.62], [2.91, 7.3, 7.7], [13.55, 13.35, 1.38], [2.76, 3.43, 10.99], [14.53, 3.21, 9.0], [10.72, 0.3, 6.18], [14.07, 7.86, 9.65], [2.02, 2.89, 14.57], [10.32, 7.29, 0.35], [9.1, 3.38, 7.06], [9.37, 3.81, 13.56], [0.14, 1.4, 12.2]], "Se": [[12.45, 3.23, 11.67], [14.86, 0.6, 6.34], [12.02, 5.31, 8.23], [0.83, 12.94, 13.07], [11.78, 6.51, 12.24], [13.38, 5.88, 2.09], [7.77, 9.41, 13.66], [1.84, 10.11, 9.66], [1.96, 0.08, 9.29], [7.16, 8.29, 2.28]], "Te": [[9.32, 1.1, 10.33], [3.11, 7.1, 11.93], [4.29, 0.21, 12.66], [10.15, 11.01, 1.8], [5.5, 8.18, 10.51], [10.85, 12.49, 9.37], [6.46, 6.31, 13.82], [7.27, 10.98, 8.96], [5.64, 1.8, 8.59], [13.51, 11.73, 9.65], [12.09, 3.29, 4.84], [13.49, 9.64, 6.0], [10.17, 12.27, 12.07], [7.15, 1.5, 4.47], [7.82, 13.44, 8.03], [12.06, 14.06, 13.1], [11.58, 11.62, 5.71], [8.39, 13.05, 5.26], [10.21, 0.13, 2.55], [5.16, 4.85, 2.42], [0.52, 12.48, 4.15], [3.05, 12.8, 1.34], [10.43, 8.86, 9.18], [2.11, 1.78, 2.95], [6.09, 3.26, 11.44], [4.75, 11.16, 7.58], [13.22, 2.39, 0.76], [8.48, 7.3, 7.37], [4.55, 11.07, 12.42], [6.06, 12.14, 1.23], [0.32, 9.78, 13.46], [14.54, 4.56, 5.23], [10.51, 7.53, 4.35], [9.07, 4.58, 2.43], [2.85, 11.23, 5.09], [4.78, 1.98, 5.82], [13.3, 9.63, 1.57], [6.5, 5.24, 6.52], [3.88, 13.94, 5.5], [8.32, 0.68, 14.66], [2.23, 6.84, 0.86], [7.5, 10.49, 4.97], [7.54, 13.05, 13.93], [0.42, 6.97, 13.37], [5.37, 3.76, 14.07]]}}, "density": {"method": "The volume that VASP's r²SCAN+rVV10 gave after the learned potential's quench.", "known_error": "It was about 4% under the measured density in 32 chalcogenide glasses and films.", "g_per_cm3": 4.57}, "thermal_conductivity": {"method": "Calculated by the harmonic theory of Allen and Feldman, in r²SCAN+rVV10 without spin, by our plane-wave PAW DFT code. That relaxed the cell's atoms again at its volume, to 0.003 eV/Å, and found its force constants by perturbation theory, at 300 eV and Γ. They were interpolated to 4×4×4 wavevectors, with the long-ranged forces of the Born charges. A mode's diffusivity sums its couplings to the others by the heat flux, and we gave that sum's delta function a Gaussian's standard deviation of 0.38 meV, which is four spacings of the lower half of the modes. The modes have Bose–Einstein statistics, and the structure is frozen at every temperature. Anharmonicity, the long free paths of sound waves, any electrons' heat and a film's interfaces are left out.", "known_error": "It usually reads low, and it failed its check on changes. For about 35 chalcogenide glasses and films at room temperature, it gave a median of about 0.75 of the measured value, and 0.6 to 1.15 for eight in ten. Most bulk selenides read about 0.7, as did Ge₂Sb₂Te₅, the best-measured film, while one laboratory's films and two Te-rich glasses mostly read high. It followed the changes among bulk Ge–Ga–Se glasses, but among like tellurides it did worse than assuming none. Other temperatures are unchecked, and many such glasses soften or crystallise below 600 K.", "at_300_k_w_per_m_k": 0.124, "along_x_y_and_z_at_300_k_w_per_m_k": [0.128, 0.105, 0.139], "by_temperature_w_per_m_k": {"100 K": 0.114, "150 K": 0.12, "200 K": 0.122, "250 K": 0.123, "300 K": 0.124, "400 K": 0.125, "500 K": 0.125, "600 K": 0.125}}, "dielectric_response": {"method": "Perturbation theory in r²SCAN+rVV10 by our DFT code, on one shifted k-point, with the ions' part from the harmonic modes at Γ. One soft mode can dominate that part in a cell.", "known_error": "These weren't checked against measurements, and defect levels in a quenched cell's gap can inflate them. In 99 chalcogenide cells the electronic constant was a median 6% above that of a method in VASP, and the static one 9%. In this cell, the program warned that the k-points may be too few for this response.", "electronic_dielectric_constant": 10.2, "static_dielectric_constant": 17.8, "mean_born_charges_e": {"Ge": 2.32, "S": -2.05, "Se": -1.51, "Te": -0.33}}, "run_times": ["r²SCAN+rVV10 relaxation, perturbation theory with a field and Allen–Feldman sums in our DFT code (100 atoms): 1,105 s on 16 vCPUs (AMD EPYC)."]}